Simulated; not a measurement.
{"formula": "Zr2Ru5SiB2", "space_group": "P4/mbm", "property": "orbital make-up of the electronic states", "method": {"name": "r²SCAN, with Löwdin's projections of the states", "program": "our DFT code", "known_error": "In our tests on 61 crystals, our DFT code and VASP agreed within 0.05 eV on a centre and 1 point on a share nine times in ten, but another choice of orbitals often changes a share by 10 to 60% of itself, and typically moves a centre by 0.1 eV, or by 0.3 for an early metal's d and 0.7 for a metal's p."}, "notes": ["Our DFT code projects the states on free atoms' orbitals, made orthogonal by Löwdin's method, and our own script averages over energy, so counts and shares are approximate.", "A shell's centre is the mean energy of the middle 80% of its filled states, over all its element's atoms, and its marks are the means around their 10% and 90% points. Its count includes its share of the bonds, so a formally empty shell has one too.", "Energies are from the Fermi level, and states are counted down to −12 eV, or −17 for Zr 4d, Si 3p and B 2p. A shell may have gaps between its marks, so its centre is a mean and needn't be a level. Weight in a distant band can pull a mark far out, and the centre too.", "Densities of states are of both spins, and are converged to about 5%, except beside narrow peaks and in dips. Those at the Fermi level are averaged over about 0.1 eV, so beside a steep edge they take in its tail.", "The rest of the states lies in shells that aren't named, such as most elements' outer s, or in no orbital, as between the atoms. Most metals' empty p shells aren't projected on, so their neighbours' counts and shares take in part of that weight."], "structure": {"cell": {"a": 9.274, "c": 3.034}, "sites": [["Zr", "4g", 0.1754, 0.6754, 0], ["Ru", "2c", 0, 0.5, 0.5], ["Ru", "8j", 0.0688, 0.2115, 0.5], ["Si", "2a", 0, 0, 0], ["B", "4g", 0.3759, 0.8759, 0]], "relaxed_in": "r²SCAN", "starting_structure": "a calculated one from the Alexandria database"}, "values": {"filled_shells": {"Zr 4d": {"electrons_per_atom": 2.8, "centre_eV": -2.8, "lower_mark_eV": -5.8, "upper_mark_eV": -0.7}, "Ru 4d": {"electrons_per_atom": 7.3, "centre_eV": -2.7, "lower_mark_eV": -5.5, "upper_mark_eV": -0.7}, "Si 3p": {"electrons_per_atom": 2.7, "centre_eV": -3.96, "lower_mark_eV": -6.5, "upper_mark_eV": -1.3}, "B 2p": {"electrons_per_atom": 2.4, "centre_eV": -4.08, "lower_mark_eV": -5.9, "upper_mark_eV": -1.4}}, "states_at_the_fermi_level_per_eV_per_atom": 0.35, "mean_states_per_eV_per_atom_in_ranges_from_the_fermi_level": {"−1.5 to 0 eV": 0.87, "−0.3 to 0 eV": 0.51, "0 to 0.3 eV": 0.33, "0 to 1.5 eV": 0.28}, "shares_at_the_fermi_level_percent": {"Ru 4d": 61, "Zr 4d": 18, "B 2p": 5, "Si 3p": 3, "the rest": 12}, "states_at_the_fermi_level_per_eV_per_atom_of_its_element": {"Zr 4d": 0.32, "Ru 4d": 0.43, "Si 3p": 0.12, "B 2p": 0.082}}, "ground_state": {"method": "r²SCAN", "program": "our DFT code", "energy_above_hull_meV_per_atom": 0, "magnetic_order": "none"}, "notes_on_the_results": {"notes": ["Within 1.5 eV of the Fermi level the density of states, per eV and atom and averaged over about 0.1 eV, is highest (1.12) at −0.95 eV. Within 1.5 eV of the Fermi level it is lowest (0.099) at +0.95 eV."]}, "run_times": {"this_property": ["Our DFT code, r²SCAN single point with density of states (20 atoms, 192 k-points, 1,078-point k-mesh for the density of states): 42 s on 16 vCPUs (AMD EPYC)."]}}